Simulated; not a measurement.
{"material": "amorphous Mg₀.₈La₀.₂O₁.₁ on GaN", "family": "amorphous insulators on GaN and silicon carbide", "design": {"channel": "GaN", "host": "Mg", "guest": "La", "share": 0.2, "nitrogen": 0}, "what": "one periodic stack of amorphous Mg₀.₈La₀.₂O₁.₁ and GaN(0001), with two interfaces", "formula": "Ga120La12Mg48H18N120O75", "method": "Quenched from the melt with the learned potential PET-MAD, and partly relaxed in r²SCAN with the channel's inner planes held. The barriers use this stack's line-up, HSE06 edges for the channel, and dielectric-dependent PBE0 edges for the vibrating glass. The channel is two mirrored halves, whose backs are capped with hydrogen and face each other across a gap.", "check_against_measurements": {"summary": "Barriers for holes were compared with 18 photoemission values from three groups, mostly of simple oxides on GaN. A change of insulator within one group's values was 0.63 eV off, against 1.03 eV for predicting no change, but among the metal oxides alone it was hardly better than predicting no change. Barriers for electrons failed the same check (1.6 eV off, no better than no change), and oxynitrides, the interface's own dipole and the other properties are unchecked.", "properties": {"barrier for holes": {"bar": "missed, with an error in a change of 0.63 eV, where 0.5 was allowed and predicting no change gives 1.03", "least_change_taken_as_resolved": "0.65 eV"}}, "failed": {"barrier for electrons": "an error in a change of 1.63 eV, against a bar of 0.50 and 1.60 for predicting no change"}}, "known_limit": "Against 12 measured cases on GaN and SiC, ten of this method's conduction edges were within about 0.8 eV, as often high as low. MgO's was about 3 eV too low, and that of an oxide of Al and Ti 1.5 eV too high. So a change in the barrier for electrons between insulators was no better than predicting none.", "caveats": ["By our own rule, a cell is partly crystallised if its cations' strongest Bragg peak is over half a perfect crystal's. Glassy ones have 0.15 to 0.4 of it, and some lie between.", "The hybrid's gaps of these glasses can miss those of real films by about 2 eV either way. Silica's is 9.9 eV against a measured 8.9 (Afanas'ev and Stesmans, 2000), and MgO's barriers on GaN are 2.3 eV for holes and 0.1 for electrons, against a measured 1.2 and 2.8 (Supardan and colleagues, 2019)."], "why_null": "On GaN, this method put the conduction edge about 3 eV too low for MgO, and 1.5 eV too high for an oxide of Al and Ti, so it gives no barrier for electrons for insulators like those.", "against_photoemission": "This very pair wasn't compared. In the check's MgO on GaN, the insulator's conduction edge over the channel's valence edge is 2.91 eV below one group's measured value, and the barrier for holes is 1.12 eV above one group's measured value. This design may miss by another amount.", "quench_ps": 13.8, "partly_crystallised": false, "strongest_bragg_peak_of_the_cations": 0.198, "barriers_ev": {"electrons": null, "holes": 0.951}, "r2scan_gap_at_one_k_point_ev": 2.237, "largest_force_left_ev_angstrom": 0.108, "structure_from_learned_potential": {"lattice_angstrom": [[9.567, 5.524, 0.0], [-9.567, 5.524, 0.0], [0.0, 0.0, 47.2]], "sites_fractional": [["Ga", 0.0015, 0.4972, 0.595], ["Ga", 0.1662, 0.8309, 0.5951], ["Ga", 0.9966, 0.9972, 0.5961], ["Ga", 0.1644, 0.3304, 0.5938], ["Ga", 0.3303, 0.6612, 0.5947], ["Ga", 0.3352, 0.1631, 0.5953], ["Ga", 0.4982, 0.4928, 0.5959], ["Ga", 0.6654, 0.8308, 0.5941], ["Ga", 0.4967, 0.9934, 0.5918], ["Ga", 0.666, 0.3296, 0.5947], ["Ga", 0.8318, 0.6636, 0.5855], ["Ga", 0.8351, 0.165, 0.5945], ["N", 0.1651, 0.665, 0.581], ["N", 0.33, 0.9964, 0.5803], ["N", 0.1658, 0.1609, 0.5817], ["N", 0.3339, 0.4964, 0.5807], ["N", 0.498, 0.8263, 0.5801], ["N", 0.4999, 0.3294, 0.5809], ["N", 0.6635, 0.6625, 0.5808], ["N", 0.8327, 0.9967, 0.5809], ["N", 0.6671, 0.1632, 0.5804], ["N", 0.8335, 0.4969, 0.5806], ["N", 0.9992, 0.8325, 0.5808], ["N", 0.9983, 0.3313, 0.5802], ["Ga", 0.1668, 0.6666, 0.5397], ["Ga", 0.3328, 0.0001, 0.5392], ["Ga", 0.167, 0.1661, 0.54], ["Ga", 0.3333, 0.4996, 0.5397], ["Ga", 0.4993, 0.832, 0.5391], ["Ga", 0.4997, 0.3327, 0.5397], ["Ga", 0.6635, 0.666, 0.5386], ["Ga", 0.8336, 0.0, 0.5396], ["Ga", 0.6672, 0.1663, 0.5393], ["Ga", 0.8335, 0.497, 0.5385], ["Ga", 0.0025, 0.836, 0.5387], ["Ga", 0.9999, 0.3329, 0.5393], ["N", 0.0, 0.5, 0.5259], ["N", 0.1667, 0.8333, 0.5259], ["N", 0.0, 0.0, 0.5259], ["N", 0.1667, 0.3333, 0.5259], ["N", 0.3333, 0.6667, 0.5259], ["N", 0.3333, 0.1667, 0.5259], ["N", 0.5, 0.5, 0.5259], ["N", 0.6667, 0.8333, 0.5259], ["N", 0.5, 0.0, 0.5259], ["N", 0.6667, 0.3333, 0.5259], ["N", 0.8333, 0.6667, 0.5259], ["N", 0.8333, 0.1667, 0.5259], ["Ga", 0.0, 0.5, 0.4844], ["Ga", 0.1667, 0.8333, 0.4844], ["Ga", 0.0, 0.0, 0.4844], ["Ga", 0.1667, 0.3333, 0.4844], ["Ga", 0.3333, 0.6667, 0.4844], ["Ga", 0.3333, 0.1667, 0.4844], ["Ga", 0.5, 0.5, 0.4844], ["Ga", 0.6667, 0.8333, 0.4844], ["Ga", 0.5, 0.0, 0.4844], ["Ga", 0.6667, 0.3333, 0.4844], ["Ga", 0.8333, 0.6667, 0.4844], ["Ga", 0.8333, 0.1667, 0.4844], ["N", 0.1667, 0.6667, 0.4708], ["N", 0.3333, 1.0, 0.4708], ["N", 0.1667, 0.1667, 0.4708], ["N", 0.3333, 0.5, 0.4708], ["N", 0.5, 0.8333, 0.4708], ["N", 0.5, 0.3333, 0.4708], ["N", 0.6667, 0.6667, 0.4708], ["N", 0.8333, 1.0, 0.4708], ["N", 0.6667, 0.1667, 0.4708], ["N", 0.8333, 0.5, 0.4708], ["N", 0.0, 0.8333, 0.4708], ["N", 1.0, 0.3333, 0.4708], ["Ga", 0.1667, 0.6667, 0.4294], ["Ga", 0.3333, 1.0, 0.4294], ["Ga", 0.1667, 0.1667, 0.4294], ["Ga", 0.3333, 0.5, 0.4294], ["Ga", 0.5, 0.8333, 0.4294], ["Ga", 0.5, 0.3333, 0.4294], ["Ga", 0.6667, 0.6667, 0.4294], ["Ga", 0.8333, 1.0, 0.4294], ["Ga", 0.6667, 0.1667, 0.4294], ["Ga", 0.8333, 0.5, 0.4294], ["Ga", 0.0, 0.8333, 0.4294], ["Ga", 1.0, 0.3333, 0.4294], ["N", 0.0, 0.5, 0.4158], ["N", 0.1667, 0.8333, 0.4158], ["N", 0.0, 0.0, 0.4158], ["N", 0.1667, 0.3333, 0.4158], ["N", 0.3333, 0.6667, 0.4158], ["N", 0.3333, 0.1667, 0.4158], ["N", 0.5, 0.5, 0.4158], ["N", 0.6667, 0.8333, 0.4158], ["N", 0.5, 0.0, 0.4158], ["N", 0.6667, 0.3333, 0.4158], ["N", 0.8333, 0.6667, 0.4158], ["N", 0.8333, 0.1667, 0.4158], ["Ga", 0.0, 0.5, 0.3743], ["Ga", 0.1667, 0.8333, 0.3743], ["Ga", 0.0, 0.0, 0.3743], ["Ga", 0.1667, 0.3333, 0.3743], ["Ga", 0.3333, 0.6667, 0.3743], ["Ga", 0.3333, 0.1667, 0.3743], ["Ga", 0.5, 0.5, 0.3743], ["Ga", 0.6667, 0.8333, 0.3743], ["Ga", 0.5, 0.0, 0.3743], ["Ga", 0.6667, 0.3333, 0.3743], ["Ga", 0.8333, 0.6667, 0.3743], ["Ga", 0.8333, 0.1667, 0.3743], ["N", 0.1667, 0.6667, 0.3608], ["N", 0.3333, 1.0, 0.3608], ["N", 0.1667, 0.1667, 0.3608], ["N", 0.3333, 0.5, 0.3608], ["N", 0.5, 0.8333, 0.3608], ["N", 0.5, 0.3333, 0.3608], ["N", 0.6667, 0.6667, 0.3608], ["N", 0.8333, 1.0, 0.3608], ["N", 0.6667, 0.1667, 0.3608], ["N", 0.8333, 0.5, 0.3608], ["N", 0.0, 0.8333, 0.3608], ["N", 1.0, 0.3333, 0.3608], ["H", 0.3333, 1.0, 0.3392], ["H", 0.1667, 0.1667, 0.3392], ["H", 0.3333, 0.5, 0.3392], ["H", 0.5, 0.8333, 0.3392], ["H", 0.6667, 0.6667, 0.3392], ["H", 0.6667, 0.1667, 0.3392], ["H", 0.8333, 0.5, 0.3392], ["H", 0.0, 0.8333, 0.3392], ["H", 1.0, 0.3333, 0.3392], ["Ga", 0.9906, 0.4885, 0.9996], ["Ga", 0.1688, 0.8273, 0.9939], ["Ga", 0.0112, 0.9978, 0.0028], ["Ga", 0.1675, 0.3294, 0.9999], ["Ga", 0.3331, 0.6659, 0.0083], ["Ga", 0.3321, 0.1608, 0.0001], ["Ga", 0.4984, 0.4981, 0.0004], ["Ga", 0.6716, 0.8313, 0.0003], ["Ga", 0.502, 0.0013, 0.9979], ["Ga", 0.6628, 0.3404, 0.9998], ["Ga", 0.8397, 0.6674, 0.0008], ["Ga", 0.8381, 0.1634, 0.9998], ["N", 0.1624, 0.6613, 0.0119], ["N", 0.3316, 0.9907, 0.012], ["N", 0.1719, 0.169, 0.015], ["N", 0.3338, 0.4992, 0.0145], ["N", 0.5034, 0.8335, 0.0131], ["N", 0.4947, 0.3316, 0.0144], ["N", 0.6672, 0.6636, 0.0134], ["N", 0.8371, 0.9966, 0.0138], ["N", 0.6697, 0.1697, 0.0117], ["N", 0.8318, 0.498, 0.0146], ["N", 0.0097, 0.8293, 0.014], ["N", 0.0012, 0.3297, 0.014], ["Ga", 0.1632, 0.6668, 0.055], ["Ga", 0.3322, 0.9978, 0.0538], ["Ga", 0.168, 0.1674, 0.0556], ["Ga", 0.3334, 0.4977, 0.0562], ["Ga", 0.5028, 0.836, 0.0557], ["Ga", 0.4993, 0.3327, 0.0552], ["Ga", 0.667, 0.6661, 0.0549], ["Ga", 0.8343, 0.0002, 0.0551], ["Ga", 0.6674, 0.1678, 0.054], ["Ga", 0.8326, 0.4994, 0.0553], ["Ga", 0.0019, 0.8324, 0.0549], ["Ga", 0.0001, 0.3329, 0.055], ["N", 0.0, 0.5, 0.0686], ["N", 0.1667, 0.8333, 0.0686], ["N", 0.0, 0.0, 0.0686], ["N", 0.1667, 0.3333, 0.0686], ["N", 0.3333, 0.6667, 0.0686], ["N", 0.3333, 0.1667, 0.0686], ["N", 0.5, 0.5, 0.0686], ["N", 0.6667, 0.8333, 0.0686], ["N", 0.5, 0.0, 0.0686], ["N", 0.6667, 0.3333, 0.0686], ["N", 0.8333, 0.6667, 0.0686], ["N", 0.8333, 0.1667, 0.0686], ["Ga", 0.0, 0.5, 0.11], ["Ga", 0.1667, 0.8333, 0.11], ["Ga", 0.0, 0.0, 0.11], ["Ga", 0.1667, 0.3333, 0.11], ["Ga", 0.3333, 0.6667, 0.11], ["Ga", 0.3333, 0.1667, 0.11], ["Ga", 0.5, 0.5, 0.11], ["Ga", 0.6667, 0.8333, 0.11], ["Ga", 0.5, 0.0, 0.11], ["Ga", 0.6667, 0.3333, 0.11], ["Ga", 0.8333, 0.6667, 0.11], ["Ga", 0.8333, 0.1667, 0.11], ["N", 0.1667, 0.6667, 0.1236], ["N", 0.3333, 1.0, 0.1236], ["N", 0.1667, 0.1667, 0.1236], ["N", 0.3333, 0.5, 0.1236], ["N", 0.5, 0.8333, 0.1236], ["N", 0.5, 0.3333, 0.1236], ["N", 0.6667, 0.6667, 0.1236], ["N", 0.8333, 1.0, 0.1236], ["N", 0.6667, 0.1667, 0.1236], ["N", 0.8333, 0.5, 0.1236], ["N", 0.0, 0.8333, 0.1236], ["N", 1.0, 0.3333, 0.1236], ["Ga", 0.1667, 0.6667, 0.1651], ["Ga", 0.3333, 1.0, 0.1651], ["Ga", 0.1667, 0.1667, 0.1651], ["Ga", 0.3333, 0.5, 0.1651], ["Ga", 0.5, 0.8333, 0.1651], ["Ga", 0.5, 0.3333, 0.1651], ["Ga", 0.6667, 0.6667, 0.1651], ["Ga", 0.8333, 1.0, 0.1651], ["Ga", 0.6667, 0.1667, 0.1651], ["Ga", 0.8333, 0.5, 0.1651], ["Ga", 0.0, 0.8333, 0.1651], ["Ga", 1.0, 0.3333, 0.1651], ["N", 0.0, 0.5, 0.1786], ["N", 0.1667, 0.8333, 0.1786], ["N", 0.0, 0.0, 0.1786], ["N", 0.1667, 0.3333, 0.1786], ["N", 0.3333, 0.6667, 0.1786], ["N", 0.3333, 0.1667, 0.1786], ["N", 0.5, 0.5, 0.1786], ["N", 0.6667, 0.8333, 0.1786], ["N", 0.5, 0.0, 0.1786], ["N", 0.6667, 0.3333, 0.1786], ["N", 0.8333, 0.6667, 0.1786], ["N", 0.8333, 0.1667, 0.1786], ["Ga", 0.0, 0.5, 0.2201], ["Ga", 0.1667, 0.8333, 0.2201], ["Ga", 0.0, 0.0, 0.2201], ["Ga", 0.1667, 0.3333, 0.2201], ["Ga", 0.3333, 0.6667, 0.2201], ["Ga", 0.3333, 0.1667, 0.2201], ["Ga", 0.5, 0.5, 0.2201], ["Ga", 0.6667, 0.8333, 0.2201], ["Ga", 0.5, 0.0, 0.2201], ["Ga", 0.6667, 0.3333, 0.2201], ["Ga", 0.8333, 0.6667, 0.2201], ["Ga", 0.8333, 0.1667, 0.2201], ["N", 0.1667, 0.6667, 0.2337], ["N", 0.3333, 1.0, 0.2337], ["N", 0.1667, 0.1667, 0.2337], ["N", 0.3333, 0.5, 0.2337], ["N", 0.5, 0.8333, 0.2337], ["N", 0.5, 0.3333, 0.2337], ["N", 0.6667, 0.6667, 0.2337], ["N", 0.8333, 1.0, 0.2337], ["N", 0.6667, 0.1667, 0.2337], ["N", 0.8333, 0.5, 0.2337], ["N", 0.0, 0.8333, 0.2337], ["N", 1.0, 0.3333, 0.2337], ["H", 0.3333, 1.0, 0.2553], ["H", 0.1667, 0.1667, 0.2553], ["H", 0.3333, 0.5, 0.2553], ["H", 0.5, 0.8333, 0.2553], ["H", 0.6667, 0.6667, 0.2553], ["H", 0.6667, 0.1667, 0.2553], ["H", 0.8333, 0.5, 0.2553], ["H", 0.0, 0.8333, 0.2553], ["H", 1.0, 0.3333, 0.2553], ["Mg", 0.8516, 0.092, 0.8973], ["Mg", 0.3166, 0.3284, 0.6509], ["O", 0.5568, 0.2507, 0.7271], ["Mg", 0.8368, 0.3233, 0.6523], ["Mg", 0.0981, 0.0596, 0.7664], ["Mg", 0.8757, 0.9898, 0.9503], ["Mg", 0.5818, 0.8789, 0.7636], ["Mg", 0.0201, 0.3472, 0.9437], ["O", 0.0977, 0.7518, 0.7593], ["La", 0.8842, 0.8016, 0.8775], ["La", 0.6147, 0.4665, 0.6938], ["O", 0.6283, 0.2961, 0.8941], ["Mg", 0.7274, 0.9501, 0.8395], ["La", 0.9084, 0.1578, 0.7387], ["Mg", 0.4541, 0.3292, 0.9444], ["O", 0.7849, 0.3253, 0.8408], ["O", 0.942, 0.6016, 0.9019], ["O", 0.339, 0.486, 0.6778], ["O", 0.807, 0.4266, 0.6846], ["O", 0.1659, 0.7934, 0.9532], ["O", 0.4436, 0.4398, 0.7264], ["Mg", 0.0291, 0.4662, 0.7105], ["Mg", 0.4558, 0.8684, 0.8141], ["Mg", 0.1602, 0.4827, 0.6555], ["La", 0.9597, 0.658, 0.6643], ["O", 0.8376, 0.1568, 0.634], ["O", 0.0222, 0.3213, 0.685], ["O", 0.6301, 0.1073, 0.6771], ["Mg", 0.3264, 0.5254, 0.9437], ["O", 0.8832, 0.9034, 0.8339], ["Mg", 0.231, 0.6686, 0.8454], ["O", 0.5099, 0.7778, 0.6829], ["Mg", 0.5922, 0.2052, 0.8238], ["O", 0.3802, 0.9081, 0.7124], ["Mg", 0.4677, 0.0493, 0.7438], ["O", 0.1519, 0.8372, 0.6338], ["O", 0.8482, 0.678, 0.9626], ["O", 0.1705, 0.5109, 0.9178], ["Mg", 0.7126, 0.2447, 0.707], ["O", 0.1825, 0.3582, 0.9619], ["Mg", 0.0073, 0.1722, 0.6578], ["O", 0.6596, 0.0446, 0.738], ["O", 0.4329, 0.4712, 0.868], ["O", 0.69, 0.8345, 0.9606], ["O", 0.4975, 0.489, 0.6345], ["Mg", 0.2403, 0.9199, 0.7865], ["La", 0.9758, 0.2856, 0.8218], ["O", 0.6689, 0.3284, 0.791], ["O", 0.7674, 0.6986, 0.6815], ["Mg", 0.7642, 0.81, 0.7164], ["O", 0.4854, 0.5107, 0.9606], ["La", 0.1758, 0.0216, 0.9281], ["O", 0.9358, 0.9915, 0.9113], ["Mg", 0.5703, 0.9442, 0.7042], ["O", 0.1851, 0.0537, 0.8016], ["La", 0.8382, 0.524, 0.8148], ["O", 0.3326, 0.2597, 0.9091], ["O", 0.1553, 0.3249, 0.6321], ["Mg", 0.7437, 0.4999, 0.8901], ["O", 0.4181, 0.9, 0.7745], ["O", 0.4896, 0.9839, 0.6305], ["Mg", 0.3272, 0.2516, 0.8144], ["O", 0.8523, 0.1261, 0.8578], ["O", 0.6436, 0.8697, 0.8018], ["Mg", 0.5209, 0.1577, 0.6476], ["Mg", 0.0825, 0.0387, 0.8363], ["O", 0.1253, 0.6231, 0.6835], ["O", 0.934, 0.8991, 0.7428], ["O", 0.3478, 0.1628, 0.6354], ["Mg", 0.7147, 0.1918, 0.8718], ["O", 0.0386, 0.0017, 0.9649], ["O", 0.9517, 0.4604, 0.9615], ["O", 0.6497, 0.0218, 0.9053], ["La", 0.2172, 0.625, 0.7738], ["Mg", 0.5134, 0.8911, 0.8778], ["O", 0.9035, 0.2842, 0.9071], ["Mg", 0.4129, 0.6089, 0.7136], ["O", 0.2502, 0.8292, 0.8222], ["Mg", 0.8175, 0.8655, 0.6586], ["O", 0.7621, 0.678, 0.7876], ["Mg", 0.5347, 0.6407, 0.8924], ["O", 0.1084, 0.4746, 0.858], ["La", 0.2035, 0.3467, 0.881], ["La", 0.3205, 0.8201, 0.6661], ["Mg", 0.0609, 0.0268, 0.7061], ["Mg", 0.2635, 0.7192, 0.9171], ["Mg", 0.7196, 0.3738, 0.7527], ["O", 0.1116, 0.8897, 0.6895], ["Mg", 0.9693, 0.6288, 0.9434], ["Mg", 0.4618, 0.2951, 0.8769], ["O", 0.8665, 0.3419, 0.7357], ["O", 0.5841, 0.7312, 0.7399], ["Mg", 0.5815, 0.5557, 0.7595], ["O", 0.1472, 0.1911, 0.7346], ["O", 0.1782, 0.1751, 0.6773], ["O", 0.6845, 0.6242, 0.9084], ["O", 0.1658, 0.2456, 0.8376], ["Mg", 0.3679, 0.2482, 0.7407], ["O", 0.4414, 0.7068, 0.9215], ["O", 0.1297, 0.9634, 0.8709], ["Mg", 0.198, 0.8744, 0.7255], ["O", 0.2118, 0.5119, 0.7311], ["Mg", 0.1654, 0.0137, 0.6537], ["O", 0.0238, 0.4876, 0.798], ["O", 0.7455, 0.5829, 0.8522], ["O", 0.9945, 0.4907, 0.6337], ["O", 0.5628, 0.021, 0.8435], ["Mg", 0.5734, 0.8854, 0.9383], ["Mg", 0.9015, 0.714, 0.7554], ["O", 0.6609, 0.8278, 0.6334], ["O", 0.3209, 0.651, 0.6335], ["Mg", 0.4825, 0.6462, 0.6518], ["Mg", 0.0086, 0.4743, 0.892], ["O", 0.7412, 0.5525, 0.7368], ["O", 0.8637, 0.9912, 0.6924], ["O", 0.3105, 0.8122, 0.8797], ["O", 0.6098, 0.7902, 0.8647], ["O", 0.5232, 1.0, 0.9597], ["O", 0.3608, 0.6582, 0.817], ["O", 0.8599, 0.1566, 0.9605], ["O", 0.4197, 0.1838, 0.842], ["O", 0.6322, 0.3578, 0.9617], ["Mg", 0.6777, 0.6534, 0.9481], ["La", 0.5448, 0.6089, 0.8248], ["Mg", 0.8273, 0.8828, 0.7933], ["Mg", 0.2941, 0.9617, 0.8541], ["O", 0.6757, 0.3242, 0.633], ["Mg", 0.6593, 0.9985, 0.6472], ["Mg", 0.2106, 0.3437, 0.7058], ["O", 0.2833, 0.0466, 0.75], ["O", 0.3356, 0.152, 0.9618], ["La", 0.6929, 0.2187, 0.9381], ["O", 0.9865, 0.9843, 0.6355], ["O", 0.9404, 0.0951, 0.7831], ["O", 0.447, 0.4261, 0.7916]]}, "structure_after_r2scan": {"lattice_angstrom": [[9.567, 5.524, 0.0], [-9.567, 5.524, 0.0], [0.0, 0.0, 47.2]], "sites_fractional": [["Ga", 0.0012, 0.4997, 0.5952], ["Ga", 0.1666, 0.8339, 0.5953], ["Ga", 0.9973, 0.0006, 0.596], ["Ga", 0.1642, 0.3335, 0.5941], ["Ga", 0.3303, 0.6644, 0.5947], ["Ga", 0.3357, 0.1664, 0.5955], ["Ga", 0.4987, 0.4961, 0.596], ["Ga", 0.6662, 0.8343, 0.594], ["Ga", 0.4972, 0.9964, 0.5922], ["Ga", 0.6663, 0.3326, 0.5944], ["Ga", 0.8318, 0.6659, 0.5855], ["Ga", 0.8347, 0.1673, 0.5951], ["N", 0.1649, 0.6675, 0.581], ["N", 0.3307, 0.9995, 0.5805], ["N", 0.1666, 0.1645, 0.5818], ["N", 0.3338, 0.4992, 0.5808], ["N", 0.4983, 0.8296, 0.5802], ["N", 0.4999, 0.3325, 0.5808], ["N", 0.6637, 0.6652, 0.5807], ["N", 0.8335, 0.0003, 0.5808], ["N", 0.6673, 0.1654, 0.5805], ["N", 0.8338, 0.4993, 0.5803], ["N", 0.9994, 0.8351, 0.5808], ["N", 0.9979, 0.3333, 0.5804], ["Ga", 0.1667, 0.6669, 0.5399], ["Ga", 0.333, 0.0005, 0.5395], ["Ga", 0.1672, 0.1668, 0.5402], ["Ga", 0.3332, 0.4999, 0.5399], ["Ga", 0.4992, 0.8325, 0.5393], ["Ga", 0.4995, 0.3331, 0.5398], ["Ga", 0.6634, 0.6662, 0.5387], ["Ga", 0.8338, 0.0008, 0.5397], ["Ga", 0.6673, 0.1664, 0.5396], ["Ga", 0.8336, 0.4974, 0.5386], ["Ga", 0.0027, 0.8364, 0.5388], ["Ga", 0.9997, 0.333, 0.5396], ["N", 0.0, 0.5, 0.5259], ["N", 0.1667, 0.8333, 0.5259], ["N", 0.0, 0.0, 0.5259], ["N", 0.1667, 0.3333, 0.5259], ["N", 0.3333, 0.6667, 0.5259], ["N", 0.3333, 0.1667, 0.5259], ["N", 0.5, 0.5, 0.5259], ["N", 0.6667, 0.8333, 0.5259], ["N", 0.5, 0.0, 0.5259], ["N", 0.6667, 0.3333, 0.5259], ["N", 0.8333, 0.6667, 0.5259], ["N", 0.8333, 0.1667, 0.5259], ["Ga", 0.0, 0.5, 0.4844], ["Ga", 0.1667, 0.8333, 0.4844], ["Ga", 0.0, 0.0, 0.4844], ["Ga", 0.1667, 0.3333, 0.4844], ["Ga", 0.3333, 0.6667, 0.4844], ["Ga", 0.3333, 0.1667, 0.4844], ["Ga", 0.5, 0.5, 0.4844], ["Ga", 0.6667, 0.8333, 0.4844], ["Ga", 0.5, 0.0, 0.4844], ["Ga", 0.6667, 0.3333, 0.4844], ["Ga", 0.8333, 0.6667, 0.4844], ["Ga", 0.8333, 0.1667, 0.4844], ["N", 0.1667, 0.6667, 0.4708], ["N", 0.3333, 1.0, 0.4708], ["N", 0.1667, 0.1667, 0.4708], ["N", 0.3333, 0.5, 0.4708], ["N", 0.5, 0.8333, 0.4708], ["N", 0.5, 0.3333, 0.4708], ["N", 0.6667, 0.6667, 0.4708], ["N", 0.8333, 1.0, 0.4708], ["N", 0.6667, 0.1667, 0.4708], ["N", 0.8333, 0.5, 0.4708], ["N", 0.0, 0.8333, 0.4708], ["N", 1.0, 0.3333, 0.4708], ["Ga", 0.1667, 0.6667, 0.4294], ["Ga", 0.3333, 1.0, 0.4294], ["Ga", 0.1667, 0.1667, 0.4294], ["Ga", 0.3333, 0.5, 0.4294], ["Ga", 0.5, 0.8333, 0.4294], ["Ga", 0.5, 0.3333, 0.4294], ["Ga", 0.6667, 0.6667, 0.4294], ["Ga", 0.8333, 1.0, 0.4294], ["Ga", 0.6667, 0.1667, 0.4294], ["Ga", 0.8333, 0.5, 0.4294], ["Ga", 0.0, 0.8333, 0.4294], ["Ga", 1.0, 0.3333, 0.4294], ["N", 0.0, 0.5, 0.4158], ["N", 0.1667, 0.8333, 0.4158], ["N", 0.0, 0.0, 0.4158], ["N", 0.1667, 0.3333, 0.4158], ["N", 0.3333, 0.6667, 0.4158], ["N", 0.3333, 0.1667, 0.4158], ["N", 0.5, 0.5, 0.4158], ["N", 0.6667, 0.8333, 0.4158], ["N", 0.5, 0.0, 0.4158], ["N", 0.6667, 0.3333, 0.4158], ["N", 0.8333, 0.6667, 0.4158], ["N", 0.8333, 0.1667, 0.4158], ["Ga", 0.0, 0.5, 0.3743], ["Ga", 0.1667, 0.8333, 0.3743], ["Ga", 0.0, 0.0, 0.3743], ["Ga", 0.1667, 0.3333, 0.3743], ["Ga", 0.3333, 0.6667, 0.3743], ["Ga", 0.3333, 0.1667, 0.3743], ["Ga", 0.5, 0.5, 0.3743], ["Ga", 0.6667, 0.8333, 0.3743], ["Ga", 0.5, 0.0, 0.3743], ["Ga", 0.6667, 0.3333, 0.3743], ["Ga", 0.8333, 0.6667, 0.3743], ["Ga", 0.8333, 0.1667, 0.3743], ["N", 0.1667, 0.6667, 0.3608], ["N", 0.3333, 1.0, 0.3608], ["N", 0.1667, 0.1667, 0.3608], ["N", 0.3333, 0.5, 0.3608], ["N", 0.5, 0.8333, 0.3608], ["N", 0.5, 0.3333, 0.3608], ["N", 0.6667, 0.6667, 0.3608], ["N", 0.8333, 1.0, 0.3608], ["N", 0.6667, 0.1667, 0.3608], ["N", 0.8333, 0.5, 0.3608], ["N", 0.0, 0.8333, 0.3608], ["N", 1.0, 0.3333, 0.3608], ["H", 0.3333, 1.0, 0.3392], ["H", 0.1667, 0.1667, 0.3392], ["H", 0.3333, 0.5, 0.3392], ["H", 0.5, 0.8333, 0.3392], ["H", 0.6667, 0.6667, 0.3392], ["H", 0.6667, 0.1667, 0.3392], ["H", 0.8333, 0.5, 0.3392], ["H", 0.0, 0.8333, 0.3392], ["H", 1.0, 0.3333, 0.3392], ["Ga", 0.991, 0.4934, 0.9997], ["Ga", 0.1693, 0.8321, 0.9939], ["Ga", 0.0107, 0.0011, 0.0025], ["Ga", 0.167, 0.3335, 0.9998], ["Ga", 0.333, 0.6687, 0.0084], ["Ga", 0.3322, 0.1649, 0.9998], ["Ga", 0.4982, 0.5017, 0.0004], ["Ga", 0.6717, 0.8359, 0.0004], ["Ga", 0.5016, 0.0052, 0.9981], ["Ga", 0.6629, 0.3446, 0.0001], ["Ga", 0.8392, 0.6708, 0.0009], ["Ga", 0.838, 0.1686, 0.9998], ["N", 0.163, 0.6655, 0.0121], ["N", 0.3315, 0.9951, 0.0121], ["N", 0.1716, 0.1723, 0.0147], ["N", 0.3337, 0.5019, 0.0147], ["N", 0.5033, 0.8369, 0.0132], ["N", 0.4944, 0.3351, 0.0146], ["N", 0.667, 0.6677, 0.0135], ["N", 0.8375, 0.0011, 0.0138], ["N", 0.6696, 0.1736, 0.0121], ["N", 0.8321, 0.5019, 0.0149], ["N", 0.0097, 0.8332, 0.014], ["N", 0.0014, 0.334, 0.0142], ["Ga", 0.163, 0.6672, 0.0548], ["Ga", 0.332, 0.9984, 0.0537], ["Ga", 0.168, 0.1679, 0.0553], ["Ga", 0.3333, 0.4979, 0.056], ["Ga", 0.5029, 0.8365, 0.0555], ["Ga", 0.499, 0.333, 0.0551], ["Ga", 0.6669, 0.6665, 0.0548], ["Ga", 0.8345, 0.0008, 0.055], ["Ga", 0.6675, 0.1684, 0.0539], ["Ga", 0.8325, 0.4999, 0.0552], ["Ga", 0.002, 0.833, 0.0547], ["Ga", 0.0001, 0.3333, 0.0549], ["N", 0.0, 0.5, 0.0686], ["N", 0.1667, 0.8333, 0.0686], ["N", 0.0, 0.0, 0.0686], ["N", 0.1667, 0.3333, 0.0686], ["N", 0.3333, 0.6667, 0.0686], ["N", 0.3333, 0.1667, 0.0686], ["N", 0.5, 0.5, 0.0686], ["N", 0.6667, 0.8333, 0.0686], ["N", 0.5, 0.0, 0.0686], ["N", 0.6667, 0.3333, 0.0686], ["N", 0.8333, 0.6667, 0.0686], ["N", 0.8333, 0.1667, 0.0686], ["Ga", 0.0, 0.5, 0.11], ["Ga", 0.1667, 0.8333, 0.11], ["Ga", 0.0, 0.0, 0.11], ["Ga", 0.1667, 0.3333, 0.11], ["Ga", 0.3333, 0.6667, 0.11], ["Ga", 0.3333, 0.1667, 0.11], ["Ga", 0.5, 0.5, 0.11], ["Ga", 0.6667, 0.8333, 0.11], ["Ga", 0.5, 0.0, 0.11], ["Ga", 0.6667, 0.3333, 0.11], ["Ga", 0.8333, 0.6667, 0.11], ["Ga", 0.8333, 0.1667, 0.11], ["N", 0.1667, 0.6667, 0.1236], ["N", 0.3333, 1.0, 0.1236], ["N", 0.1667, 0.1667, 0.1236], ["N", 0.3333, 0.5, 0.1236], ["N", 0.5, 0.8333, 0.1236], ["N", 0.5, 0.3333, 0.1236], ["N", 0.6667, 0.6667, 0.1236], ["N", 0.8333, 1.0, 0.1236], ["N", 0.6667, 0.1667, 0.1236], ["N", 0.8333, 0.5, 0.1236], ["N", 0.0, 0.8333, 0.1236], ["N", 1.0, 0.3333, 0.1236], ["Ga", 0.1667, 0.6667, 0.1651], ["Ga", 0.3333, 1.0, 0.1651], ["Ga", 0.1667, 0.1667, 0.1651], ["Ga", 0.3333, 0.5, 0.1651], ["Ga", 0.5, 0.8333, 0.1651], ["Ga", 0.5, 0.3333, 0.1651], ["Ga", 0.6667, 0.6667, 0.1651], ["Ga", 0.8333, 1.0, 0.1651], ["Ga", 0.6667, 0.1667, 0.1651], ["Ga", 0.8333, 0.5, 0.1651], ["Ga", 0.0, 0.8333, 0.1651], ["Ga", 1.0, 0.3333, 0.1651], ["N", 0.0, 0.5, 0.1786], ["N", 0.1667, 0.8333, 0.1786], ["N", 0.0, 0.0, 0.1786], ["N", 0.1667, 0.3333, 0.1786], ["N", 0.3333, 0.6667, 0.1786], ["N", 0.3333, 0.1667, 0.1786], ["N", 0.5, 0.5, 0.1786], ["N", 0.6667, 0.8333, 0.1786], ["N", 0.5, 0.0, 0.1786], ["N", 0.6667, 0.3333, 0.1786], ["N", 0.8333, 0.6667, 0.1786], ["N", 0.8333, 0.1667, 0.1786], ["Ga", 0.0, 0.5, 0.2201], ["Ga", 0.1667, 0.8333, 0.2201], ["Ga", 0.0, 0.0, 0.2201], ["Ga", 0.1667, 0.3333, 0.2201], ["Ga", 0.3333, 0.6667, 0.2201], ["Ga", 0.3333, 0.1667, 0.2201], ["Ga", 0.5, 0.5, 0.2201], ["Ga", 0.6667, 0.8333, 0.2201], ["Ga", 0.5, 0.0, 0.2201], ["Ga", 0.6667, 0.3333, 0.2201], ["Ga", 0.8333, 0.6667, 0.2201], ["Ga", 0.8333, 0.1667, 0.2201], ["N", 0.1667, 0.6667, 0.2337], ["N", 0.3333, 1.0, 0.2337], ["N", 0.1667, 0.1667, 0.2337], ["N", 0.3333, 0.5, 0.2337], ["N", 0.5, 0.8333, 0.2337], ["N", 0.5, 0.3333, 0.2337], ["N", 0.6667, 0.6667, 0.2337], ["N", 0.8333, 1.0, 0.2337], ["N", 0.6667, 0.1667, 0.2337], ["N", 0.8333, 0.5, 0.2337], ["N", 0.0, 0.8333, 0.2337], ["N", 1.0, 0.3333, 0.2337], ["H", 0.3333, 1.0, 0.2553], ["H", 0.1667, 0.1667, 0.2553], ["H", 0.3333, 0.5, 0.2553], ["H", 0.5, 0.8333, 0.2553], ["H", 0.6667, 0.6667, 0.2553], ["H", 0.6667, 0.1667, 0.2553], ["H", 0.8333, 0.5, 0.2553], ["H", 0.0, 0.8333, 0.2553], ["H", 1.0, 0.3333, 0.2553], ["Mg", 0.8508, 0.1068, 0.897], ["Mg", 0.3172, 0.3391, 0.6512], ["O", 0.5586, 0.2685, 0.7271], ["Mg", 0.8326, 0.3287, 0.6526], ["Mg", 0.1011, 0.0794, 0.7665], ["Mg", 0.8749, 0.0013, 0.9502], ["Mg", 0.5834, 0.8991, 0.7636], ["Mg", 0.0192, 0.3584, 0.9433], ["O", 0.0994, 0.7724, 0.7594], ["La", 0.8835, 0.8188, 0.877], ["La", 0.6153, 0.4795, 0.6943], ["O", 0.6272, 0.3127, 0.8952], ["Mg", 0.7277, 0.9704, 0.8394], ["La", 0.9106, 0.1734, 0.7387], ["Mg", 0.4569, 0.3382, 0.9442], ["O", 0.7844, 0.3455, 0.8414], ["O", 0.9439, 0.6166, 0.902], ["O", 0.3414, 0.5011, 0.678], ["O", 0.8079, 0.4382, 0.6847], ["O", 0.1663, 0.8012, 0.9536], ["O", 0.4472, 0.4588, 0.7267], ["Mg", 0.0305, 0.4802, 0.7106], ["Mg", 0.4562, 0.8879, 0.8141], ["Mg", 0.159, 0.4925, 0.6555], ["La", 0.9594, 0.667, 0.6644], ["O", 0.8357, 0.1614, 0.6345], ["O", 0.0248, 0.3326, 0.6859], ["O", 0.634, 0.1225, 0.6773], ["Mg", 0.3254, 0.5296, 0.9429], ["O", 0.8837, 0.9224, 0.8339], ["Mg", 0.2292, 0.6857, 0.8448], ["O", 0.5185, 0.7996, 0.6814], ["Mg", 0.5921, 0.2204, 0.8241], ["O", 0.3815, 0.9221, 0.7126], ["Mg", 0.4691, 0.0682, 0.7439], ["O", 0.1523, 0.8451, 0.6338], ["O", 0.8452, 0.6824, 0.9629], ["O", 0.1684, 0.5197, 0.9178], ["Mg", 0.7138, 0.2576, 0.7077], ["O", 0.18, 0.3672, 0.9621], ["Mg", 0.006, 0.1807, 0.6588], ["O", 0.6612, 0.0646, 0.7378], ["O", 0.4364, 0.4884, 0.8678], ["O", 0.6901, 0.8435, 0.9608], ["O", 0.4976, 0.497, 0.6346], ["Mg", 0.2437, 0.9408, 0.7865], ["La", 0.9766, 0.3058, 0.8217], ["O", 0.6667, 0.3396, 0.7908], ["O", 0.7703, 0.7118, 0.6815], ["Mg", 0.7675, 0.8266, 0.7158], ["O", 0.4851, 0.518, 0.9608], ["La", 0.1749, 0.0359, 0.9273], ["O", 0.9378, 0.0091, 0.9112], ["Mg", 0.5711, 0.9588, 0.7047], ["O", 0.1878, 0.0733, 0.8017], ["La", 0.8323, 0.5389, 0.8144], ["O", 0.333, 0.2751, 0.9095], ["O", 0.1548, 0.3328, 0.6324], ["Mg", 0.7453, 0.517, 0.8904], ["O", 0.4203, 0.921, 0.7746], ["O", 0.4915, 0.9919, 0.6309], ["Mg", 0.3307, 0.2714, 0.8144], ["O", 0.8533, 0.1458, 0.8577], ["O", 0.6439, 0.8876, 0.8018], ["Mg", 0.5227, 0.1668, 0.6477], ["Mg", 0.0834, 0.0582, 0.8361], ["O", 0.1256, 0.6328, 0.6831], ["O", 0.936, 0.9193, 0.7424], ["O", 0.3486, 0.1703, 0.6355], ["Mg", 0.719, 0.2136, 0.8722], ["O", 0.0351, 0.0063, 0.9647], ["O", 0.9521, 0.4705, 0.9618], ["O", 0.6489, 0.0319, 0.9058], ["La", 0.2171, 0.6449, 0.7735], ["Mg", 0.514, 0.9087, 0.8775], ["O", 0.8974, 0.2978, 0.9072], ["Mg", 0.4148, 0.625, 0.7137], ["O", 0.2527, 0.8508, 0.8224], ["Mg", 0.8207, 0.8767, 0.6581], ["O", 0.7646, 0.6992, 0.7875], ["Mg", 0.5367, 0.6574, 0.8922], ["O", 0.1102, 0.492, 0.858], ["La", 0.2062, 0.3637, 0.8799], ["La", 0.3206, 0.8304, 0.6663], ["Mg", 0.0645, 0.0414, 0.7065], ["Mg", 0.2632, 0.7289, 0.917], ["Mg", 0.722, 0.3915, 0.7528], ["O", 0.111, 0.9006, 0.6897], ["Mg", 0.9707, 0.6397, 0.9436], ["Mg", 0.4635, 0.3139, 0.8771], ["O", 0.8696, 0.359, 0.7361], ["O", 0.5869, 0.7533, 0.7391], ["Mg", 0.5846, 0.5754, 0.7594], ["O", 0.1516, 0.2104, 0.7347], ["O", 0.1808, 0.1867, 0.6776], ["O", 0.6867, 0.642, 0.9084], ["O", 0.167, 0.2648, 0.8367], ["Mg", 0.3682, 0.2662, 0.7406], ["O", 0.4394, 0.7134, 0.9221], ["O", 0.1313, 0.9833, 0.8712], ["Mg", 0.2002, 0.8908, 0.7256], ["O", 0.2149, 0.5305, 0.7314], ["Mg", 0.1663, 0.0239, 0.6538], ["O", 0.0264, 0.5122, 0.7991], ["O", 0.7474, 0.6013, 0.8525], ["O", 0.9922, 0.4953, 0.6338], ["O", 0.5653, 0.0391, 0.8437], ["Mg", 0.5716, 0.8926, 0.9383], ["Mg", 0.9038, 0.7346, 0.7557], ["O", 0.6634, 0.8339, 0.633], ["O", 0.3212, 0.6594, 0.6334], ["Mg", 0.4845, 0.657, 0.6516], ["Mg", 0.0078, 0.4877, 0.8917], ["O", 0.7445, 0.5714, 0.7373], ["O", 0.8679, 0.0067, 0.6911], ["O", 0.3112, 0.8274, 0.88], ["O", 0.6125, 0.8092, 0.8649], ["O", 0.5225, 0.0066, 0.9601], ["O", 0.3617, 0.6779, 0.8168], ["O", 0.8594, 0.1667, 0.9607], ["O", 0.4205, 0.2015, 0.8424], ["O", 0.6318, 0.3647, 0.9625], ["Mg", 0.6774, 0.6633, 0.9481], ["La", 0.5479, 0.6317, 0.8244], ["Mg", 0.8293, 0.9035, 0.7934], ["Mg", 0.2942, 0.9804, 0.8543], ["O", 0.6756, 0.331, 0.6325], ["Mg", 0.6574, 0.0008, 0.6488], ["Mg", 0.2115, 0.3603, 0.7058], ["O", 0.2845, 0.0647, 0.7496], ["O", 0.3364, 0.1607, 0.9615], ["La", 0.6906, 0.2265, 0.9382], ["O", 0.989, 0.9923, 0.6353], ["O", 0.9437, 0.1152, 0.7833], ["O", 0.4523, 0.4468, 0.7918]]}, "definitions": "The barrier for holes is the channel's valence edge less the insulator's, and that for electrons is the insulator's conduction edge less the channel's. By our own rule, the glass's valence edge passes over one filled level for every 20 anions, which in oxides usually puts it 0.2 to 0.7 eV under the highest, and with nitrogen can put it further. Its conduction edge passes over up to as many empty levels that are spread over fewer than ten atoms.", "run_times": ["r²SCAN and HSE06 on the channel's crystal (4 atoms): 11 s on 16 vCPUs (Intel Xeon).", "melt, quench and vibrations of the glass with PET-MAD, 6 runs (126 atoms): 1,002 to 2,464 s each on 4 vCPUs (AMD EPYC, Intel Xeon).", "r²SCAN relaxation of the glass in the DFT code, 6 runs (126 atoms): 178 to 383 s each on 16 vCPUs (AMD EPYC, Intel Xeon).", "levels of the glass in the DFT code, once with HSE06 and twice with dielectric-dependent PBE0, 6 runs (126 atoms): 284 to 640 s each on 16 vCPUs (AMD EPYC, Intel Xeon).", "melt and quench of the insulator on the channel with PET-MAD, 10 runs (303 atoms): 754 to 2,238 s each on 16 vCPUs (AMD EPYC, Intel Xeon).", "r²SCAN relaxation of the stack in the DFT code, 10 runs (393 atoms): 368 to 1,108 s each on 16 vCPUs (AMD EPYC, Intel Xeon)."]}